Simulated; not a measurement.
{"formula": "RhAsP", "space_group": "P2_1/c", "property": "lattice thermal conductivity", "of": {"temperature_K": 300}, "method": {"name": "the phonons' Boltzmann equation with three-phonon, four-phonon and isotope scattering, and wave-like tunnelling between branches, on forces from r²SCAN", "program": "The DFT code, phono3py 4.13 and FourPhonon 1.3, with our own scripts for the force constants", "known_error": "In our test of r²SCAN near 300 K on 44 crystals that are bonded in three dimensions, it lay typically 13% above single crystals' measured values and 50% above polycrystals', and one in ten was off by a factor of 2."}, "notes": ["As and P are ordered here on sites with like surroundings, over which a real sample may mix them at random. The conductivity is the ordered model's. Scattering by disorder is left out, so the disordered alloy's may be several times lower, above all where it mixes unlike masses.", "The conductivity is a mean over directions, for the perfect lattice as it is at 0 K, whether or not that survives to this temperature.", "The force constants were fitted to the forces in 118 randomly displaced supercells, with Born charges found by perturbation theory with r²SCAN.", "The strongest bonds set the cubic forces' share, which says little of a loosely held atom.", "The carriers' medians are weighted by the heat that each mode carries, and that of the free path needn't be the product of the other two. These medians follow whichever modes still carry the heat, so more scattering can raise them.", "Branches are counted from the lowest at each wavevector.", "The phonons' mesh has 729 wavevectors, and a listed mode's share of the heat is that of all its equivalent wavevectors together. The modes nearest Γ also stand for the longer waves that the mesh misses, so their shares, and those of the lowest frequencies, depend on the mesh.", "The grains' walls are taken to scatter every phonon. The values by axis within one grain include tunnelling.", "Wavevectors q are in the reciprocal axes of the conventional cell."], "values": {"conductivity_W_per_m_K": 37, "conductivity_by_axis_W_per_m_K": {"a": 35, "b": 40, "c": 38}, "principal_conductivities_W_per_m_K": [34, 38, 40], "isotopically_pure_conductivity_W_per_m_K": 37, "conductivity_in_100_nm_grains_W_per_m_K": 16, "conductivity_by_axis_within_one_100_nm_grain_W_per_m_K": {"a": 15, "b": 18, "c": 16}, "frequency_below_which_heat_is_carried_in_100_nm_grains_cm-1": {"50%": 117, "90%": 190}, "percent_of_heat_by_the_lowest_three_branches_in_100_nm_grains": 60, "lattice_thermal_diffusivity_mm2_per_s": 17, "isochoric_heat_capacity_MJ_per_m3_K": 2.23, "heat_carriers": {"median_free_path_nm": 140, "median_speed_km_per_s": 3.3, "median_lifetime_ps": 36, "percent_of_heat_capacity_that_carries_half_the_heat": 2.0}, "frequency_below_which_heat_is_carried_cm-1": {"50%": 91, "90%": 162}, "percent_of_heat_by_frequency_cm-1": {"0 to 40": 12, "40 to 60": 18, "60 to 80": 13, "80 to 100": 15, "100 to 120": 15, "120 to 140": 11, "140 to 160": 7, "160 to 180": 4, "180 to 200": 2, "over 200": 4}, "percent_of_heat_by_branch": {"1": 32, "2": 23, "3": 23, "4": 5, "5": 4, "6": 3, "7 to 36": 12}, "modes_that_carry_the_most_heat": [{"branch": 3, "at": "q = (1/9, 0, −1/9)", "equivalent_wavevectors": 2, "frequency_cm-1": 47, "speed_km_per_s": 6.2, "lifetime_ps": 150, "percent_of_heat": 1.8}, {"branch": 1, "at": "q = (1/9, 0, 0)", "equivalent_wavevectors": 2, "frequency_cm-1": 21, "speed_km_per_s": 3.2, "lifetime_ps": 560, "percent_of_heat": 1.7}, {"branch": 1, "at": "q = (0, 1/9, 0)", "equivalent_wavevectors": 2, "frequency_cm-1": 20, "speed_km_per_s": 3.3, "lifetime_ps": 520, "percent_of_heat": 1.6}, {"branch": 3, "at": "q = (0, 0, 1/9)", "equivalent_wavevectors": 2, "frequency_cm-1": 45, "speed_km_per_s": 6.7, "lifetime_ps": 110, "percent_of_heat": 1.4}, {"branch": 1, "at": "q = (0, 0, 1/9)", "equivalent_wavevectors": 2, "frequency_cm-1": 22, "speed_km_per_s": 3.8, "lifetime_ps": 350, "percent_of_heat": 1.4}, {"branch": 3, "at": "q = (0, 1/9, 1/9)", "equivalent_wavevectors": 4, "frequency_cm-1": 59, "speed_km_per_s": 6.4, "lifetime_ps": 70, "percent_of_heat": 1.4}, {"branch": 3, "at": "q = (1/9, 1/9, 0)", "equivalent_wavevectors": 4, "frequency_cm-1": 58, "speed_km_per_s": 6.2, "lifetime_ps": 62, "percent_of_heat": 1.1}, {"branch": 3, "at": "q = (1/9, 1/9, −1/9)", "equivalent_wavevectors": 4, "frequency_cm-1": 65, "speed_km_per_s": 6.5, "lifetime_ps": 54, "percent_of_heat": 1.1}], "heat_capacity_weighted_anharmonic_linewidth_percent_of_frequency": 0.3, "cubic_forces_at_classical_thermal_displacements_percent_of_harmonic": 12, "four_phonon_percent_of_heat_carrying_phonons_scattering": 2, "tunnelling_percent_of_conductivity": 0}, "structure": {"cell": {"a": 5.943, "b": 5.95, "c": 5.999, "beta": 112.81}, "sites": [["Rh", "4e", 0.2179, 0.0088, 0.208], ["As", "4e", 0.3407, 0.6222, 0.1376], ["P", "4e", 0.1587, 0.1281, 0.8199]], "relaxed_in": "r²SCAN", "starting_structure": "a calculated one, made by putting other elements into a structure from the Materials Project or the Crystallography Open Database and relaxing it with the learned potential PET-OMat"}, "ground_state": {"method": "r²SCAN", "program": "dft", "energy_above_hull_meV_per_atom": 0, "magnetic_order": "none"}, "notes_on_the_results": {"notes": ["The direction of the lowest principal value lies 5° from the normal to b and c.", "The conductivity would be 3% higher without four-phonon scattering, and 1% lower in the relaxation-time approximation.", "Our own correction for the longest sound waves, which phono3py's mesh samples poorly, gives 9% of the conductivity.", "By the fitted force constants, the lowest optical mode at Γ is 123 cm⁻¹, with 49% of its kinetic energy on As, 36% on Rh and 15% on P; and the lowest mode of the waves that double the cell, at q = (1/2, 0, 0), is 74 cm⁻¹, moving the atoms mostly along c, with 48% of its kinetic energy on Rh, 35% on As and 17% on P. A mode can be low because its atoms are heavy, so these shares needn't show which atom is held most loosely.", "A separate calculation of its harmonic spectrum, by frozen waves, found no imaginary mode at its own wavevectors.", "The remaining notes are on the crystal's structure and ground state.", "At its size, the gap in r²SCAN is typically 20 to 40% too narrow, by our tests, and can be under half the real one."]}, "run_times": {"this_property": ["Drawing of randomly displaced supercells: 1 s on 4 vCPUs (AMD EPYC).", "r²SCAN single point, 92 runs: from 6 s (48 atoms, 2×2×2 k-mesh) to 23 s (60 atoms, 12 k-points) on 16 vCPUs, summing to 20 min.", "r²SCAN single point, 30 runs: from 20 s (36 atoms, 2×2×2 k-mesh) to 33 s (36 atoms, 12 k-points) on 4 vCPUs (AMD EPYC), summing to 13 min.", "r²SCAN DFPT permittivity and Born charges with their ground state (12 atoms, 192 k-points, 810-point k-mesh for the density and further k-points of its own for the field's response): 2.0 min on 16 vCPUs (AMD EPYC).", "phono3py and FourPhonon, phonon Boltzmann transport with three-phonon scattering and randomly sampled four-phonon processes, after a fit of force constants to given forces (12 atoms, 729 three-phonon q-points): 6.6 min on 16 vCPUs (AMD EPYC).", "Together these used 8.4 vCPU-hours."]}}